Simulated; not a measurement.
{"formula": "MgNi6Ge6", "space_group": "P6/mmm", "property": "phonon spectrum", "method": {"name": "harmonic phonons by finite displacements in r²SCAN", "program": "Our DFT code for the forces and phonopy 4.13 for the interpolation, with our own scripts for the force constants and sums", "known_error": "In our tests of r²SCAN, 11 of 136 crystals with a measured structure had an imaginary mode, and in 7 crystals whose lowest mode was at 20i to 73i cm⁻¹, VASP's lay within 9 cm⁻¹ of it."}, "notes": ["The force constants are from frozen waves at 8 distinct wavevectors, on a superlattice that is at least 15 Å across.", "The electrons are smeared by 0.15 eV, which weakens any anomaly that comes from the Fermi surface.", "The zone's boundary is listed only where a wave doubles the cell.", "In a metal an imaginary mode can depend on the functional: in our test on a compound without moments, one of about 70i cm⁻¹ in r²SCAN was a real 75 in PBEsol.", "The k-points can move a metal's low modes far: in our tests a denser mesh raised one by half in one metal, and made a large imaginary one real in another.", "The dispersion's lines are in the reciprocal axes of the conventional cell, and run from Γ up to the wave that doubles the primitive cell. A point with * is interpolated, which is least sure for the lowest branches, and can make a real mode imaginary.", "A negative frequency is an imaginary one."], "caution": "Some of these results are doubtful; see the notes after them.", "structure": {"cell": {"a": 5.042, "c": 7.79}, "sites": [["Mg", "1a", 0, 0, 0], ["Ni", "6i", 0.5, 0, 0.2504], ["Ge", "2c", "1/3", "2/3", 0], ["Ge", "2d", "1/3", "2/3", 0.5], ["Ge", "2e", 0, 0, 0.3397]], "relaxed_in": "r²SCAN", "starting_structure": "a calculated one from the Materials Project"}, "values": {"has_imaginary_modes": true, "most_imaginary_frequency_cm-1": -82, "most_imaginary_at": "Γ", "highest_frequency_cm-1": 344, "optical_frequencies_at_gamma_cm-1": [-82, -44, 80, 80, 85, 85, 88, 103, 103, 103, 103, 139, 139, 139, 139, 147, 147, 177, 177, 198, 200, 208, 208, 215, 215, 224, 237, 242, 242, 250, 250, 266, 275, 290, 325, 344], "frequencies_at_zone_boundary_cm-1": {"A": [-76, -58, 44, 44, 61, 61, 89, 89, 92, 92, 101, 101, 123, 133, 139, 139, 142, 142, 143, 143, 155, 182, 196, 196, 202, 202, 207, 207, 207, 209, 245, 245, 248, 248, 264, 269, 319, 335, 335], "L": [-41, -39, 46, 83, 94, 95, 99, 104, 108, 113, 114, 120, 130, 130, 131, 142, 142, 145, 151, 154, 163, 169, 175, 189, 191, 200, 202, 202, 202, 219, 222, 225, 227, 235, 268, 269, 303, 304, 316], "M": [-25, -21, 44, 68, 73, 91, 95, 103, 104, 107, 110, 111, 120, 127, 134, 135, 136, 136, 139, 145, 145, 162, 193, 195, 196, 204, 204, 208, 209, 210, 236, 241, 243, 259, 263, 271, 286, 291, 312]}, "dispersion_cm-1": {"(ζ, 0, 0)": {"ζ = 0": [-82, -44, 0, 0, 0, 80, 80, 85, 85, 88, 103, 103, 103, 103, 139, 139, 139, 139, 147, 147, 177, 177, 198, 200, 208, 208, 215, 215, 224, 237, 242, 242, 250, 250, 266, 275, 290, 325, 344], "ζ = 1/4": [-65, -39, 44, 54, 60, 81, 85, 93, 94, 97, 104, 110, 110, 124, 125, 132, 137, 137, 140, 140, 158, 166, 193, 201, 202, 203, 218, 222, 224, 229, 232, 235, 247, 260, 265, 270, 289, 311, 331], "ζ = 1/2": [-25, -21, 44, 68, 73, 91, 95, 103, 104, 107, 110, 111, 120, 127, 134, 135, 136, 136, 139, 145, 145, 162, 193, 195, 196, 204, 204, 208, 209, 210, 236, 241, 243, 259, 263, 271, 286, 291, 312]}, "(ζ, ζ, 0)": {"ζ = 0": [-82, -44, 0, 0, 0, 80, 80, 85, 85, 88, 103, 103, 103, 103, 139, 139, 139, 139, 147, 147, 177, 177, 198, 200, 208, 208, 215, 215, 224, 237, 242, 242, 250, 250, 266, 275, 290, 325, 344], "ζ = 1/3*": [68, 68, 73, 76, 76, 76, 76, 82, 85, 85, 101, 105, 120, 120, 129, 129, 133, 143, 144, 144, 163, 174, 179, 196, 197, 197, 205, 205, 216, 221, 221, 250, 250, 264, 268, 268, 285, 293, 293], "ζ = 1/2": [-25, -21, 44, 68, 73, 91, 95, 103, 104, 107, 110, 111, 120, 127, 134, 135, 136, 136, 139, 145, 145, 162, 193, 195, 196, 204, 204, 208, 209, 210, 236, 241, 243, 259, 263, 271, 286, 291, 312]}, "(0, 0, ζ)": {"ζ = 0": [-82, -44, 0, 0, 0, 80, 80, 85, 85, 88, 103, 103, 103, 103, 139, 139, 139, 139, 147, 147, 177, 177, 198, 200, 208, 208, 215, 215, 224, 237, 242, 242, 250, 250, 266, 275, 290, 325, 344], "ζ = 1/4*": [-79, -50, 26, 26, 68, 74, 74, 86, 86, 98, 98, 102, 102, 113, 139, 139, 140, 140, 146, 146, 175, 184, 184, 201, 207, 207, 211, 211, 218, 225, 243, 243, 249, 249, 254, 274, 309, 328, 341], "ζ = 1/2": [-76, -58, 44, 44, 61, 61, 89, 89, 92, 92, 101, 101, 123, 133, 139, 139, 142, 142, 143, 143, 155, 182, 196, 196, 202, 202, 207, 207, 207, 209, 245, 245, 248, 248, 264, 269, 319, 335, 335]}}, "density_of_states": {"bin_width_cm-1": 20, "percent_of_modes": [0, 1, 3, 5, 10, 9, 12, 9, 4, 7, 10, 9, 3, 5, 2, 4, 1, 0], "percent_imaginary": 4.0}, "mean_frequency_cm-1": null, "zero_point_energy_meV_per_atom": null, "vibrational_entropy_J_per_K_mol_atoms": null, "isochoric_heat_capacity_J_per_K_mol_atoms": null}, "ground_state": {"method": "r²SCAN", "program": "our DFT code", "energy_above_hull_meV_per_atom": 74, "magnetic_order": "none"}, "notes_on_the_results": {"notes": ["The imaginary modes weren't calculated again with more k-points, although too few can make one where the bands are steep.", "There are imaginary modes at 7 of the 8 wavevectors that were calculated. The lowest calculated mode is 82i cm⁻¹ at Γ. It has 100% of its kinetic energy on Ni, and moves the atoms mostly perpendicular to c. Ni moves furthest. So the crystal, as calculated, would distort at 0 K, unless zero-point motion prevents it. Heat can make such a structure stable, which harmonic phonons can't show.", "The sums over the modes don't count as values, since they need every mode to be real. With every imaginary mode, which is 4.0% of all, taken as a real one of the same size, the sums over the zone give a mean frequency of 164 cm⁻¹, a zero-point energy of 30.6 meV per atom, and at 298 K an entropy of 34.8 and a heat capacity of 23.5 J/(K·mol of atoms)."]}, "run_times": {"this_property": ["Our DFT code, r²SCAN single point, 53 runs: from 15 s (13 atoms, 1,152 k-points) to 12 min (52 atoms, 288 k-points) on 16 vCPUs, summing to 4.2 h.", "phonopy, phonon spectrum and thermal properties from given force constants (13 atoms): 2 s on 4 vCPUs (AMD EPYC).", "phonopy, phonon density of states from given force constants (13 atoms): 2 s on 4 vCPUs (AMD EPYC).", "phonopy, phonon dispersion from given force constants (13 atoms): 1 s on 4 vCPUs (AMD EPYC).", "Together these used 68 vCPU-hours."]}}